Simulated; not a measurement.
{"formula": "LaYCo8B2", "space_group": "P6/mmm", "property": "relaxed structure and formation energy", "method": {"name": "r²SCAN", "program": "dft", "known_error": "On magnetic metals in our tests, it missed measured formation enthalpies by 0.08 eV per atom and volumes by 2% on average. Its competing phases and elements may have used any of our builds. Put on one zero, their energies agreed within 0.13 meV per atom in nine of ten, but about one magnetic run in fifty ended in another state."}, "notes": ["A learned potential took the relaxation's first steps, and DFT finished it. No distortion of lower symmetry was looked for, except any that an order of spins or orbitals brings, so the crystal may be unstable against one.", "The hull is built from a list of measured and predicted phases of these elements, in the same method. Most of those were relaxed by a learned potential and then loosely by DFT, which in a few left the potential's cell as it was.", "In our tests the cohesive energies of 22 transition metals missed by 0.4 eV per atom on average, and a compound carries its elements' errors in proportion.", "The states at the Fermi level are averaged over about 0.1 eV.", "A label such as Co1 counts that element's sites, in the structure's order.", "Our list of phases has no other structure of this formula, so none was compared.", "The relaxed crystal is itself among the listed phases, one from the Materials Project.", "r²SCAN puts the magnetic metals Cr, Fe and Co too low in energy beside many of their compounds, so one that has been made can seem unstable, most of all where that element is among its competing phases. In our tests, the formation energies of CoSb, Co₂P, Zr₂Co, HfCo₂, FeGe, FeSi and Cr₃Si lay about 0.1 to 0.2 eV per atom above measured ones, but those of Pt's alloys with Cr or Fe (CrPt₃, FePt, FePt₃ and Fe₃Pt) lay about as far below.", "r²SCAN can give a metal moments that are too large, or that the real one lacks, and can choose the wrong order."], "caution": "Some of these results are doubtful; see the notes after them.", "structure": {"cell": {"a": 5.074, "c": 6.805}, "sites": [["La", "1a", 0, 0, 0], ["Y", "1b", 0, 0, 0.5], ["Co", "2c", "1/3", "2/3", 0], ["Co", "6i", 0.5, 0, 0.2905], ["B", "2d", "1/3", "2/3", 0.5]], "relaxed_in": "r²SCAN", "before_relaxation": {"source": "a calculated one from the Materials Project", "space_group": "P6/mmm", "cell": {"a": 5.043, "c": 6.864}, "sites": [["La", "1a", 0, 0, 0], ["Y", "1b", 0, 0, 0.5], ["Co", "2c", "1/3", "2/3", 0], ["Co", "6i", 0.5, 0, 0.2909], ["B", "2d", "1/3", "2/3", 0.5]]}}, "values": {"formation_energy_eV_per_atom": -0.162, "energy_above_hull_meV_per_atom": 75, "cohesive_energy_eV_per_atom": 5.02, "band_gap_eV": 0.0, "states_at_fermi_level_per_eV_per_atom": 0.5, "unenhanced_sommerfeld_coefficient_mJ_per_K2_per_mol_of_atoms": 1.18, "density_g_per_cm3": 7.89, "volume_Å3_per_atom": 12.65, "magnetic_order": "ferromagnetic", "kind_of_order_is_decided_in_this_method": true, "net_moment_μB_per_formula_unit": 8.59, "dimensions_of_bonding": 3, "is_polar": false, "nearest_neighbours_Å": {"Co–B": 2.04, "Co–Co": 2.46, "Y–Co": 2.91, "La–Co": 2.93}, "neighbours": {"La": "18 Co (6 at 2.93 and 12 at 3.22 Å) and 2 Y at 3.40 Å", "Y": "12 Co at 2.91 Å, 6 B at 2.93 Å and 2 La at 3.40 Å", "Co1": "9 Co (6 at 2.46 and 3 at 2.93 Å) and 3 La at 2.93 Å", "Co2": "2 B at 2.04 Å (92° apart), 6 Co (2 at 2.46 and 4 at 2.54 Å), 2 Y at 2.91 Å and 2 La at 3.22 Å [1 more Co at 2.85 Å]", "B": "6 Co at 2.04 Å and 3 Y at 2.93 Å [BCo₆Y₃ tricapped trigonal prism]"}, "lowest_mixture_of_other_formulas": [{"formula": "YCo11", "space_group": "I4_1/amd", "share_of_atoms": 0.5, "formation_energy_eV_per_atom": -0.06, "structure_is_from": "our own calculations"}, {"formula": "LaCo2B2", "space_group": "I4/mmm", "share_of_atoms": 0.208, "formation_energy_eV_per_atom": -0.437, "structure_is_from": "the Materials Project"}, {"formula": "YCo2B2", "space_group": "I4/mmm", "share_of_atoms": 0.208, "formation_energy_eV_per_atom": -0.526, "structure_is_from": "the Materials Project"}, {"formula": "LaCo", "space_group": "P6_3/mmc", "share_of_atoms": 0.083, "formation_energy_eV_per_atom": -0.07, "structure_is_from": "our own calculations"}], "energy_above_that_mixture_meV_per_atom": 75}, "notes_on_the_results": {"notes": ["The formation energy is relative to double hcp La, hcp Y (ferromagnetic in r²SCAN, unlike the real metal; the moments lower that metal by about 40 meV per Y atom), ferromagnetic fcc Co (lower in r²SCAN than its usual form) and α-rhombohedral B.", "In its magnetic order, a distortion strains the crystal by up to 1.4% and shifts atoms by up to 0.02 Å, which is averaged out in the structure that is given.", "The search for the ground state has two passes, and its times and messages cover both. That descent is used where it ends clearly lower. The competing phases had no such descent, so a magnetic one may have a lower state too, which would raise the crystal against it.", "The filling of the orbitals can lower the symmetry, and so split sites and k-points that would be equivalent. The space group, polarity and names of k-points here are those of the structure with any slight distortion averaged out. To within 0.01 Å, the relaxed atoms themselves have the space group Cmmm."]}, "run_times": {"relaxation_and_ground_state": ["r²SCAN single point, 4 runs (12 atoms, spin-polarised): from 24 s (100 k-points) to 82 s (384 k-points, light settings) on 4 vCPUs (AMD EPYC), summing to 3.8 min.", "r²SCAN single point, 9 runs (spin-polarised): from 23 s (24 atoms, 192 k-points, light settings) to 6.3 min (12 atoms, 384 k-points, light settings) on 16 vCPUs, summing to 24 min.", "r²SCAN single point (48 atoms, 128 k-points, spin-polarised, light settings): 14 min on 32 vCPUs (AMD EPYC).", "r²SCAN relaxation, 4 runs (spin-polarised): from 35 s (12 atoms, 384 k-points, 2 steps) to 8.9 min (48 atoms, 128 k-points, 7 steps) on 16 vCPUs (AMD EPYC), summing to 13 min.", "r²SCAN relaxation (12 atoms, 384 k-points, spin-polarised, 6 steps): 8.7 min on 4 vCPUs (Intel Xeon).", "r²SCAN single point, 2 runs (12 atoms, 384 k-points, light settings): 13 s and 47 s (spin-polarised) on 4 vCPUs (AMD EPYC).", "r²SCAN single point, 4 runs (spin-polarised, light settings): from 14 s to 37 s (both of those: 24 atoms, 192 k-points) on 16 vCPUs (AMD EPYC), summing to 1.7 min.", "r²SCAN single point, with its SCF unconverged (48 atoms, 128 k-points, spin-polarised, light settings): 5.7 min on 16 vCPUs (AMD EPYC).", "r²SCAN single point, with its SCF unconverged, 2 runs (12 atoms, 320 k-points, spin-polarised, light settings): 11 to 25 min each on 4 vCPUs (Intel Xeon).", "r²SCAN relaxation (12 atoms, 384 k-points, spin-polarised, 6 steps): 45 s on 16 vCPUs (AMD EPYC).", "r²SCAN search for the lowest filling of the orbitals, 3 runs (12 atoms, spin-polarised): from 60 s (320 k-points, light settings) to 3.2 min (100 k-points) on 4 vCPUs (Intel Xeon), summing to 6.6 min.", "r²SCAN relaxation, 7 runs (spin-polarised): from 72 s (12 atoms, 240 k-points, 6 steps) to 7.4 min (24 atoms, 120 k-points, 10 steps) on 4 vCPUs (Intel Xeon), summing to 30 min.", "r²SCAN relaxation, 5 runs (spin-polarised): from 74 s (24 atoms, 120 k-points, 7 steps) to 6.4 min (48 atoms, 144 k-points, 2 steps) on 16 vCPUs (Intel Xeon), summing to 23 min.", "r²SCAN single point, 32 runs: from 35 s (12 atoms, 320 k-points, light settings) to 19 min (24 atoms, 192 k-points, spin-polarised, light settings) on 4 vCPUs (Intel Xeon), summing to 1.8 h.", "r²SCAN single point with band energies (12 atoms, 576 k-points, bands at 254 k-points, spin-polarised): 2.1 min on 4 vCPUs (Intel Xeon).", "Together these used 39 vCPU-hours."]}}